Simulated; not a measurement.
{"formula": "Co2Ga2Sn", "space_group": "P-3m1", "property": "magnetic moments under pressure", "method": {"name": "r²SCAN, from cells of slightly less and more volume with the shape and atoms relaxed, at 0 K", "program": "dft", "known_error": "In our tests of r²SCAN on three strongly magnetic metals, the net moment's fall with pressure was within 12% of the measured one in two of them, but three times too small in YFe₂, and in 29 crystals whose d ln m/d ln V was 1 or more, another meta-GGA found no magnetic order in half, and typically differed by a factor of two in the rest."}, "notes": ["The values leave out spin–orbit coupling.", "The remaining notes are on the crystal's structure and ground state.", "r²SCAN puts the magnetic metals Cr, Fe and Co too low in energy beside many of their compounds, so one that has been made can seem unstable, most of all where that element is among its competing phases. r²SCAN puts grey tin, the reference for Sn, about 0.1 eV per atom too far below white tin, the metal (against the real difference in Mehl et al., arXiv:2010.07168). So a metal's formation energy can be about 0.1 eV too high for each Sn atom, as our fit to measured intermetallics also finds, with a wide scatter. That changes its energy above the hull only where elemental Sn is a competing phase.", "r²SCAN can give a metal moments that are too large, or that the real one lacks, and can choose the wrong order."], "caution": "The crystal's structure or ground state is in some doubt; see the notes after the results.", "structure": {"cell": {"a": 4.2, "c": 4.875}, "sites": [["Co", "2d", "1/3", "2/3", 0.143], ["Ga", "2d", "1/3", "2/3", 0.6332], ["Sn", "1a", 0, 0, 0]], "relaxed_in": "r²SCAN", "starting_structure": "a guess, made by putting other elements into a known structure and scaling its cell"}, "values": {"log_moment_slope_with_log_volume": 8.9, "hydrostatic_bulk_modulus_GPa": 122}, "ground_state": {"method": "r²SCAN", "program": "dft", "energy_above_hull_meV_per_atom": 126, "magnetic_order": "antiferromagnetic"}, "notes_on_the_results": {"notes": ["With 2% less and more volume (steps of 0.02 in ln V), and the shape and atoms relaxed, in the same magnetic order, the pressure changes by +2.56 and −2.31 GPa, which is a bulk modulus of 122 GPa. Each 1% of volume changes a by 0.36% and c by 0.27%.", "The integral of the spin density's size, which is 0.32 μB per atom, changes by −19.56% when squeezed and by +16.06% when stretched, so d ln m/d ln V is 8.90.", "The remaining notes are on the crystal's structure and ground state.", "In its magnetic order, a distortion strains the crystal by up to 0.4% and shifts atoms by up to 0.01 Å, which is averaged out in the structure that is given."]}, "run_times": {"this_property": ["r²SCAN relaxation in a fixed cell, 7 runs (10 atoms, 600 k-points, spin-polarised): from 24 s (2 steps) to 62 s (4 steps) on 16 vCPUs (AMD EPYC), summing to 4.3 min."]}}